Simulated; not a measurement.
{"formula": "V2Cr2Mn", "space_group": "Cmcm", "property": "electric field gradients and quadrupole couplings", "method": {"name": "r²SCAN", "program": "dft", "known_error": "In our tests on 74 crystals, none a known magnet or with a U, 83 quadrupole couplings lay typically 10% from the measured ones, but small ones can be far off, and in four salts with nearly degenerate d orbitals Fe's Mössbauer splittings were mostly 1.6 to 3 times too large."}, "notes": ["The gradients are for atoms at rest. Vzz is the tensor's principal value of largest size. A coupling is the size of eQVzz/h, for the isotope's tabulated quadrupole moment Q (Stone, IAEA, INDC(NDS)-0833, 2021). A site's number counts its element's sites in the structure's order.", "The gradients are those of the magnetic state, whose order, uneven filling of the orbitals or slight distortion can give a site a gradient or an asymmetry that the structure's symmetry forbids. Where it makes a site's atoms differ, the largest is given. An NQR line leaves out the hyperfine field of that order, which would split it.", "The remaining notes are on the crystal's structure and ground state.", "r²SCAN puts the magnetic metals Cr, Fe and Co too low in energy beside many of their compounds, so one that has been made can seem unstable, most of all where that element is among its competing phases.", "r²SCAN can give a metal moments that are too large, or that the real one lacks, and can choose the wrong order.", "r²SCAN's large moments on V made several metals' volumes over 5% too large in our tests."], "caution": "Some of these results are doubtful; see the notes after them.", "values": {"sites": {"V1": {"Vzz_1e21_V_per_m2": -0.6, "asymmetry": 0.66, "Vzz_axis": "along c", "isotope": "51V", "quadrupole_coupling_size_MHz": 0.754, "highest_NQR_line_MHz": 0.154}, "V2": {"Vzz_1e21_V_per_m2": -1.04, "asymmetry": 0.55, "Vzz_axis": "along a", "isotope": "51V", "quadrupole_coupling_size_MHz": 1.31, "highest_NQR_line_MHz": 0.271}, "Cr1": {"Vzz_1e21_V_per_m2": 0.1, "asymmetry": 0.25, "isotope": "53Cr", "quadrupole_coupling_size_MHz": 0.371, "highest_NQR_line_MHz": 0.188}, "Cr2": {"Vzz_1e21_V_per_m2": -1.28, "asymmetry": 0.13, "isotope": "53Cr", "quadrupole_coupling_size_MHz": 4.65, "highest_NQR_line_MHz": 2.33}, "Mn": {"Vzz_1e21_V_per_m2": 1.99, "asymmetry": 0.51, "isotope": "55Mn", "quadrupole_coupling_size_MHz": 15.9, "highest_NQR_line_MHz": 4.56}}}, "structure": {"cell": {"a": 2.963, "b": 20.966, "c": 4.162}, "sites": [["V", "4c", 0, 0.0482, 0.25], ["V", "4c", 0, 0.851, 0.25], ["Cr", "4c", 0, 0.2507, 0.25], ["Cr", "4c", 0, 0.4493, 0.25], ["Mn", "4c", 0, 0.6502, 0.25]], "relaxed_in": "r²SCAN", "starting_structure": "a calculated one from the Alexandria database"}, "ground_state": {"method": "r²SCAN", "program": "dft", "energy_above_hull_meV_per_atom": 24, "magnetic_order": "antiferromagnetic"}, "notes_on_the_results": {"notes": ["By Löwdin's projections, V1's d orbitals hold 3.92 electrons, and dxy + dx²−y² − (dxz + dyz)/2 − dz² is −0.05, with z along the axis of Vzz; V2's d orbitals hold 3.95 electrons, and dxy + dx²−y² − (dxz + dyz)/2 − dz² is −0.01, with z along the axis of Vzz. These counts move charge from anions to cations, so they compare only between sites with like neighbours, and to about 0.03 electron. A positive imbalance makes Vzz more positive, but uneven p orbitals, which aren't counted, often outweigh it.", "At Cr1, Cr2 and Mn, a coarser mesh of k-points may change the gradient by up to a quarter, or by 0.04 × 10²¹ V/m² where it is small."]}, "run_times": {"this_property": ["r²SCAN single point with electric field gradients, 2 runs (20 atoms, spin-polarised): 55 s (364 k-points) and 1.7 min (704 k-points) on 16 vCPUs (AMD EPYC).", "r²SCAN single point (20 atoms, 400 k-points, spin-polarised): 81 s on 16 vCPUs (AMD EPYC).", "Together these used 63 vCPU-minutes."]}}